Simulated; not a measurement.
{"formula": "AgMnO4", "space_group": "P2_1/c", "property": "point defect", "of": {"defect": "W on Mn's site"}, "method": {"name": "r²SCAN supercell at one k-point, searched from several starting structures in PBEsol, relaxed in VASP, given its energies by single points in our DFT code, corrected for its size, and set against HSE06's band edges", "program": "VASP 6.6.1 for the supercells' structures, with our DFT code for their energies, our DFT code for the band edges and the permittivity, and pydefect 0.10.1 for the correction", "known_error": "Twenty-four acceptors' levels were 0.26 eV from measured ones on average, and mostly too deep; formation energies were 0.5 eV off for Schottky and Frenkel pairs, nearly all in halides, and a like calculation of neutral oxygen vacancies was 0.8 eV off. All those tests but the oxygen vacancies' had VASP's energies for the supercells, and not our DFT code's. The cells weren't relaxed again in our DFT code, which would usually change the energies only slightly."}, "notes": ["Charges from +1 to −1 were calculated, in a supercell of 96 atoms whose images lie 11.1 Å apart. There, at one mean-value k-point, away from Γ, VASP relaxed eleven defect structures with PBEsol, and then, with r²SCAN, the best at each charge that the defect held. A relaxation stops, often at its first step in the second functional, once it is predicted to gain under 4 meV more in the first or 8 meV in the second, and that gain is counted. One that runs out of steps may have up to 50 meV left. The size correction (after Kumagai and Oba) uses a static permittivity of 9.5 to 12.7 by axis.", "Where W has a partly filled d or f shell, its levels are less sure, since r²SCAN misplaces such a shell.", "Spin–orbit coupling is left out, though it is strong in the 5d shell of W, so any level or spin that involves that shell is less sure.", "The remaining notes are on the crystal's structure and ground state.", "r²SCAN puts Cu's and Ag's filled d levels too high, so such a compound's gap is typically 0.8 to 1.5 eV too narrow, and can close."], "caution": "Some of these results are doubtful; see the notes after them.", "structure": {"cell": {"a": 5.568, "b": 8.269, "c": 8.687, "beta": 126.11}, "sites": [["Ag", "4e", 0.0986, 0.0395, 0.343], ["Mn", "4e", 0.3915, 0.6884, 0.6532], ["O", "4e", 0.1973, 0.646, 0.0892], ["O", "4e", 0.23, 0.5612, 0.4826], ["O", "4e", 0.2818, 0.2264, 0.788], ["O", "4e", 0.4212, 0.6152, 0.8369]], "relaxed_in": "r²SCAN", "starting_structure": "a measured one from the Crystallography Open Database"}, "values": {"host_band_gap_eV": 1.44, "stable_charges": [0, -1], "transition_levels": [{"charges": "0/-1", "above_valence_band_eV": 0.15, "below_conduction_band_eV": 1.29, "kind": "probably a shallow acceptor"}], "formation_energy_with_fermi_level_at_valence_band_top_eV": {"+1": 1.75, "0": 1.02, "-1": 1.17}, "formation_energy_with_fermi_level_in_mid_gap_eV": 0.45, "growth_for_these_energies": {"chemical_potentials_from_elements_at_0_K_eV": {"W": -9.27, "Mn": -6.03}, "in_equilibrium_with": ["the phases into which the crystal would decompose, in its place", "solid MnO₂ from the Materials Project", "solid Ag₄Mn₃O₈ from the Materials Project", "solid Ag₂W₂O₇ from the Materials Project"]}, "unpaired_electrons": {"0": 1, "-1": 0}}, "ground_state": {"method": "r²SCAN", "program": "our DFT code", "energy_above_hull_meV_per_atom": 75, "magnetic_order": "none"}, "notes_on_the_results": {"notes": ["Aligned by the mean electrostatic potential, HSE06's valence-band top lies 0.52 eV below r²SCAN's, and its conduction-band bottom 0.21 eV above r²SCAN's, whose gap is 0.71 eV with the supercell's settings. Unless it is said below, a deep level stays put while those edges move, so its depth changes by that edge's shift.", "The formation energies and levels are from single points in our DFT code with r²SCAN, at the same k-point, on the structures that VASP relaxed: the perfect cell's and the defect's at charges of +1, 0 and −1. The elements' energies are our DFT code's too, as the chemical potentials are. The structures, the spins and the orbitals that decide which states count are VASP's. So are r²SCAN's own gap and band edges above.", "At a charge of 0 the hole has a wide orbital made of the band's own states, so that hole's energy is counted from the valence-band top, and moves with it from r²SCAN to HSE06.", "At a charge of −1, it has 4 O at 1.77 to 1.81 Å, where Mn had 4 O at 1.59 to 1.63 Å. At a charge of 0, with one unpaired electron, it has 4 O at 1.77 to 1.83 Å, where Mn had 4 O at 1.59 to 1.63 Å.", "At a charge of +1 it or the atoms near it can rearrange, but the best such structure that was found misses being stable by 0.72 eV where it comes nearest: it has 5 O at 1.73 to 2.01 Å, where Mn had 4 O at 1.59 to 1.63 Å, and lies 1.1 Å off the site, and one O atom has moved 1.5 Å off its site, and two O have formed a bond of 1.47 Å.", "By these energies the crystal can't form from O₂ at 1000 K and 1 bar (−1.10 eV for O), so, of the growths that its competing phases allow, the one that needs the least of that gas is taken, whether or not it is the best. These energies put the crystal 68 meV per atom above its competing phases of other formulas, so it is taken as level with them, which narrows the chemical potentials' range or fixes them.", "With the Fermi level less than 0.27 eV below the conduction-band bottom its energy is below zero, so it would form until it had pushed the Fermi level back. No growth is in equilibrium with so unstable a crystal. Its own atoms' chemical potentials are on average 0.07 eV higher than those that are used, and one element's may be many times that, which would shift the formation energies, but not the levels.", "The level (0/−1) is probably shallow, since nearly all of its depth is the correction for the cell's size. Only the nearest neighbours are listed, so longer bonds may be left out.", "Another form of this crystal is 5 meV per atom lower, so this one may be unstable to a distortion that this supercell can't hold."]}, "run_times": {"this_property": ["Our DFT code, r²SCAN single point, 5 runs: from 14 s (24 atoms, 36 k-points) to 4.1 min (96 atoms, 1 k-point, charged cell) on 4 vCPUs (Intel Xeon), summing to 8.2 min.", "Our DFT code, HSE06 single point with band energies (24 atoms, 54 k-points, bands at 2 k-points): 3.3 min on 16 vCPUs (AMD EPYC).", "Our DFT code, r²SCAN single point with band energies (24 atoms, 60 k-points, bands at 4 k-points): 20 s on 16 vCPUs (Intel Xeon).", "Our DFT code, r²SCAN DFPT Γ-point phonons, permittivity and Born charges with their ground state (24 atoms, 120 k-points, further k-points of its own for the field's response): 10 min on 16 vCPUs (Intel Xeon).", "pydefect, finite-size charge corrections, 12 runs: 2 to 4 s each on 4 vCPUs (AMD EPYC), summing to 36 s.", "Its runs, timed or not, include those on the perfect crystal, and any on an element, but not those behind its hull of competing phases."]}}